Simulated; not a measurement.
{"series": "Selective deposition: a molecule's loss from a layer of each inhibitor on hydroxylated hexagonal La₂O₃(0001), with 10.0 OH per nm², by heat", "what_changes": "the inhibitor", "about": "These values are gathered from the members' own records, and the series may have further members that aren't given here. A pair of members is compared in the methods that have both. The methods disagree on it if two put it in opposite orders, each by more than any stated margin, and it's otherwise too close to tell if one is within that margin. Signs are counted likewise. A percentage is null where the mean size is within the margin. Agreement between methods doesn't show that they're right.", "quantities": [{"quantity": "the energy of the fastest reaction's top, from the reactants, in eV", "methods_and_checks": ["Each member is the first loss from one small, full layer, of a molecule from its better-held half (or of the nearest pairs, for a disulfide). A molecule's going back as it came is left out of the losses by heat. Which sorts were searched depends on what lies near those molecules, such as a proton of the face's, so a difference between members may be their packings' doing. A lower path, or another reaction altogether, may exist. Plane-wave PAW DFT on slabs in the DFT code. Learned potentials proposed the structures, r²SCAN+rVV10 converged them, and any other method is a single point on those. Energies have no zero-point terms. The fastest of the searched reactions is taken for each member, by transition-state theory at 250 °C and 10 Pa, so its sort can change along the series. No rate can exceed the gas's collisions with a site. A star marks what is bound to the surface, and an amorphous face is one small patch, whose sites may not be typical. A product can fall back until its by-product leaves, or until a further step uses it up, which is assumed to take a second. An H atom that splits off an arriving molecule on a metal is assumed not to return. This method's transition states missed our check against measurements: r²SCAN+rVV10 put 18 of 19, mostly of small molecules on silicon and metals, lower against the gas than experiments do, and was off by 0.38 eV on average (76% of their mean size, or 3.7 decades in a rate at 250 °C), and rev-vdW-DF2 by 0.30 eV (59%). A second check judged r²SCAN+rVV10's mean errors by pass marks that we fixed beforehand. Its measurements are mostly of small molecules, and its desorptions mostly of weakly bound ones, near 200 K. The 55 free-energy barriers to desorption from metals were 22% off, mostly too high, which passes, but is no better than guessing one value for all (rev-vdW-DF2 was 30% off, mostly too low, and misses). Without Au and Ag r²SCAN+rVV10's error is 32%, which would miss. The 31 on bare oxides and graphite were 18% off, which passes (rev-vdW-DF2 was 29% off, and misses). The 20 prefactors of desorption were 1.5 decades off, mostly too high, which only just passes, but is no better than guessing one value for all. The 16 free-energy barriers to a first reaction on metals were 26% off, mostly too low, which misses (rev-vdW-DF2 was 26% off, mostly too low, and misses). The 14 free-energy barriers to a layer's decomposition on metals were 51% off, mostly too high, which misses, and is no better than guessing one value for all (rev-vdW-DF2 was 50% off, and misses). The worst was four times too high, in a perfect layer that left its fragments no free site, and 3 more layers gave no value. The 10 chances that a precursor reacts at a collision were 4.2 decades off, too high in 8, which misses, and is no better than guessing one value for all (rev-vdW-DF2 was 4.0 decades off, too high in 8, and misses). About half of those references are our estimates from the dose that saturates a face, whereas the calculation is for its best site. The 12 chances that H₂ or CH₄ reacts at a collision with a metal were 1.6 decades off, too high in 12, which passes (rev-vdW-DF2 was 1.0 decades off, too high in 10, and passes). The 43 full layers' densities were 27% off, which misses. On metals the outcome was right for 42 of 43 molecules that react on heating, and 18 of 27 that leave whole, which misses. Another 5 of its slowest cases hadn't ended. No rate was checked for a precursor of Mo, Ru or Hf, on a native oxide, or for any precursor on a layer. These are calculated steps on ideal slabs, and no forecast of whether or where a film grows, even where the methods agree. A rule that we built on such steps called 22 of 50 published cases of selective deposition rightly (44%), where always saying “no selectivity” gets 25."], "members": [{"member": "BuSH [butanethiol]", "note": "C₄H₉S* + H* → BuSH. In r²SCAN+rVV10 its products lie 0.78 eV above that top, which can matter more to its rate. The layer is crowded, in that its weakest molecule gains 0.5 eV less than a lone one in r²SCAN+rVV10. Any one molecule's loss can relieve that, so a fast loss may only thin the layer.", "r²SCAN+rVV10": 0.8, "rev-vdW-DF2": 0.69, "optB88-vdW": 0.67, "HSE06-D3(BJ)": 0.93, "ωB97M-V": 0.99}, {"member": "aniline", "note": "C₆H₆N* + H* → aniline. Bonds other than its own changed too, and the energies include that. In r²SCAN+rVV10 its products lie 0.68 eV above that top, which can matter more to its rate. The layer is crowded, in that its weakest molecule gains 0.5 eV less than a lone one in r²SCAN+rVV10. Any one molecule's loss can relieve that, so a fast loss may only thin the layer.", "r²SCAN+rVV10": 0.76, "rev-vdW-DF2": 0.69, "optB88-vdW": 0.71, "HSE06-D3(BJ)": 0.87, "ωB97M-V": 0.91}], "agreement": {"margin": 0.03, "all methods": {"on_each_member's_sign": {"agree": 2, "disagree": 0}, "on_each_pair's_order": {"agree": 0, "disagree": 1}}, "rev-vdW-DF2 against r²SCAN+rVV10": {"on_each_member's_sign": {"agree": 2, "disagree": 0}, "on_each_pair's_order": {"agree": 0, "disagree": 0, "too_close_to_tell": 1}, "mean_difference": -0.09, "mean_absolute_difference_as_percent_of_the_mean_size": 11.5, "mean_absolute_difference_in_changes_between_members_as_percent_of_their_mean_size": 100.0}, "optB88-vdW against r²SCAN+rVV10": {"on_each_member's_sign": {"agree": 2, "disagree": 0}, "on_each_pair's_order": {"agree": 0, "disagree": 1}, "mean_difference": -0.09, "mean_absolute_difference_as_percent_of_the_mean_size": 11.5, "mean_absolute_difference_in_changes_between_members_as_percent_of_their_mean_size": 200.0}, "HSE06-D3(BJ) against r²SCAN+rVV10": {"on_each_member's_sign": {"agree": 2, "disagree": 0}, "on_each_pair's_order": {"agree": 1, "disagree": 0}, "mean_difference": 0.12, "mean_absolute_difference_as_percent_of_the_mean_size": 15.4, "mean_absolute_difference_in_changes_between_members_as_percent_of_their_mean_size": 50.0}, "ωB97M-V against r²SCAN+rVV10": {"on_each_member's_sign": {"agree": 2, "disagree": 0}, "on_each_pair's_order": {"agree": 1, "disagree": 0}, "mean_difference": 0.17, "mean_absolute_difference_as_percent_of_the_mean_size": 21.8, "mean_absolute_difference_in_changes_between_members_as_percent_of_their_mean_size": 100.0}}}, {"quantity": "the fastest reaction's effective free-energy barrier G at 250 °C, in eV, such that its rate for a site is (kT/h) exp(−G/kT)", "methods_and_checks": ["Each member is the first loss from one small, full layer, of a molecule from its better-held half (or of the nearest pairs, for a disulfide). A molecule's going back as it came is left out of the losses by heat. Which sorts were searched depends on what lies near those molecules, such as a proton of the face's, so a difference between members may be their packings' doing. A lower path, or another reaction altogether, may exist. Plane-wave PAW DFT on slabs in the DFT code. Learned potentials proposed the structures, r²SCAN+rVV10 converged them, and any other method is a single point on those. Energies have no zero-point terms. The fastest of the searched reactions is taken for each member, by transition-state theory at 250 °C and 10 Pa, so its sort can change along the series. No rate can exceed the gas's collisions with a site. A star marks what is bound to the surface, and an amorphous face is one small patch, whose sites may not be typical. A product can fall back until its by-product leaves, or until a further step uses it up, which is assumed to take a second. An H atom that splits off an arriving molecule on a metal is assumed not to return. This method's transition states missed our check against measurements: r²SCAN+rVV10 put 18 of 19, mostly of small molecules on silicon and metals, lower against the gas than experiments do, and was off by 0.38 eV on average (76% of their mean size, or 3.7 decades in a rate at 250 °C), and rev-vdW-DF2 by 0.30 eV (59%). A second check judged r²SCAN+rVV10's mean errors by pass marks that we fixed beforehand. Its measurements are mostly of small molecules, and its desorptions mostly of weakly bound ones, near 200 K. The 55 free-energy barriers to desorption from metals were 22% off, mostly too high, which passes, but is no better than guessing one value for all (rev-vdW-DF2 was 30% off, mostly too low, and misses). Without Au and Ag r²SCAN+rVV10's error is 32%, which would miss. The 31 on bare oxides and graphite were 18% off, which passes (rev-vdW-DF2 was 29% off, and misses). The 20 prefactors of desorption were 1.5 decades off, mostly too high, which only just passes, but is no better than guessing one value for all. The 16 free-energy barriers to a first reaction on metals were 26% off, mostly too low, which misses (rev-vdW-DF2 was 26% off, mostly too low, and misses). The 14 free-energy barriers to a layer's decomposition on metals were 51% off, mostly too high, which misses, and is no better than guessing one value for all (rev-vdW-DF2 was 50% off, and misses). The worst was four times too high, in a perfect layer that left its fragments no free site, and 3 more layers gave no value. The 10 chances that a precursor reacts at a collision were 4.2 decades off, too high in 8, which misses, and is no better than guessing one value for all (rev-vdW-DF2 was 4.0 decades off, too high in 8, and misses). About half of those references are our estimates from the dose that saturates a face, whereas the calculation is for its best site. The 12 chances that H₂ or CH₄ reacts at a collision with a metal were 1.6 decades off, too high in 12, which passes (rev-vdW-DF2 was 1.0 decades off, too high in 10, and passes). The 43 full layers' densities were 27% off, which misses. On metals the outcome was right for 42 of 43 molecules that react on heating, and 18 of 27 that leave whole, which misses. Another 5 of its slowest cases hadn't ended. No rate was checked for a precursor of Mo, Ru or Hf, on a native oxide, or for any precursor on a layer. These are calculated steps on ideal slabs, and no forecast of whether or where a film grows, even where the methods agree. A rule that we built on such steps called 22 of 50 published cases of selective deposition rightly (44%), where always saying “no selectivity” gets 25."], "members": [{"member": "BuSH [butanethiol]", "note": "C₄H₉S* + H* → BuSH. In r²SCAN+rVV10 its products lie 0.78 eV above that top, which can matter more to its rate. In r²SCAN+rVV10 that rate is 10^4.9 s⁻¹. The layer is crowded, in that its weakest molecule gains 0.5 eV less than a lone one in r²SCAN+rVV10. Any one molecule's loss can relieve that, so a fast loss may only thin the layer.", "r²SCAN+rVV10": 0.85, "rev-vdW-DF2": 0.6, "optB88-vdW": 0.78, "HSE06-D3(BJ)": 1.05, "ωB97M-V": 1.13}, {"member": "aniline", "note": "C₆H₆N* + H* → aniline. Bonds other than its own changed too, and the energies include that. In r²SCAN+rVV10 its products lie 0.68 eV above that top, which can matter more to its rate. In r²SCAN+rVV10 that rate is 10^5.0 s⁻¹. The layer is crowded, in that its weakest molecule gains 0.5 eV less than a lone one in r²SCAN+rVV10. Any one molecule's loss can relieve that, so a fast loss may only thin the layer.", "r²SCAN+rVV10": 0.84, "rev-vdW-DF2": 0.61, "optB88-vdW": 0.85, "HSE06-D3(BJ)": 0.99, "ωB97M-V": 1.1}], "agreement": {"margin": 0.05, "all methods": {"on_each_member's_sign": {"agree": 2, "disagree": 0}, "on_each_pair's_order": {"agree": 0, "disagree": 1}}, "rev-vdW-DF2 against r²SCAN+rVV10": {"on_each_member's_sign": {"agree": 2, "disagree": 0}, "on_each_pair's_order": {"agree": 0, "disagree": 0, "too_close_to_tell": 1}, "mean_difference": -0.24, "mean_absolute_difference_as_percent_of_the_mean_size": 28.4, "mean_absolute_difference_in_changes_between_members_as_percent_of_their_mean_size": null}, "optB88-vdW against r²SCAN+rVV10": {"on_each_member's_sign": {"agree": 2, "disagree": 0}, "on_each_pair's_order": {"agree": 0, "disagree": 0, "too_close_to_tell": 1}, "mean_difference": -0.03, "mean_absolute_difference_as_percent_of_the_mean_size": 4.7, "mean_absolute_difference_in_changes_between_members_as_percent_of_their_mean_size": null}, "HSE06-D3(BJ) against r²SCAN+rVV10": {"on_each_member's_sign": {"agree": 2, "disagree": 0}, "on_each_pair's_order": {"agree": 0, "disagree": 0, "too_close_to_tell": 1}, "mean_difference": 0.175, "mean_absolute_difference_as_percent_of_the_mean_size": 20.7, "mean_absolute_difference_in_changes_between_members_as_percent_of_their_mean_size": null}, "ωB97M-V against r²SCAN+rVV10": {"on_each_member's_sign": {"agree": 2, "disagree": 0}, "on_each_pair's_order": {"agree": 0, "disagree": 0, "too_close_to_tell": 1}, "mean_difference": 0.27, "mean_absolute_difference_as_percent_of_the_mean_size": 32.0, "mean_absolute_difference_in_changes_between_members_as_percent_of_their_mean_size": null}}}]}